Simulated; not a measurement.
{"formula": "Nd4O4Se3", "space_group": "Amm2", "property": "electronic permittivity and Born charges", "method": {"name": "HSE06 perturbation theory, with the ions held, on the structure from r²SCAN", "program": "our DFT code", "known_error": "In our tests of HSE06 on 19 crystals without moments, the electronic permittivity was typically 2% from the measured one, and at worst 35% too low, but no tested crystal had 4f in the core."}, "notes": ["The structure's stability wasn't tested in HSE06.", "The remaining notes are on the crystal's structure and ground state.", "Nd is calculated as trivalent, with its 4f electrons held in the core, so their moment and levels are left out. Its PAW file is pslibrary's, regenerated with an added f projector that was set by agreement with VASP.", "The gap in r²SCAN is typically 20 to 30% too narrow, by our tests."], "caution": "Some of these results are doubtful; see the notes after them.", "values": {"electronic_permittivity": null, "refractive_index": null, "principal_refractive_indices": null, "birefringence": null, "reflectance_below_the_gap": null, "electronic_polarisability_Å3_per_formula_unit": null, "electronic_permittivity_tensor": null, "born_charges_e": null}, "structure": {"cell": {"a": 8.494, "b": 4.016, "c": 12.955}, "sites": [["Nd", "2a", 0, 0, 0], ["Nd", "2b", 0.5, 0, 0.017], ["Nd", "4c", 0.2367, 0, 0.6827], ["O", "2a", 0, 0, 0.5875], ["O", "2b", 0.5, 0, 0.6151], ["O", "4c", 0.244, 0, 0.087], ["Se", "2a", 0, 0, 0.3112], ["Se", "4c", 0.3541, 0, 0.3551]], "relaxed_in": "r²SCAN", "starting_structure": "a measured one from the Crystallography Open Database"}, "ground_state": {"method": "r²SCAN", "program": "our DFT code", "energy_above_hull_meV_per_atom": 0, "magnetic_order_without_4f_moments": "none"}, "notes_on_the_results": {"notes": ["The field's first k-mesh was too coarse, so HSE06's response is from a finer one.", "The numbers that follow are only as calculated, and are too unsure to count as results. The response to a field didn't converge with the k-points of our usual mesh, nor with those of a finer one.", "Electronic permittivity ε∞, with the ions held: 9.85 along a, 5.27 along b and 4.72 along c, with a mean of 6.62. Well below the gap and above the vibrations, the mean gives a refractive index of 2.572, and the birefringence is 0.966.", "Born charges in e, as means over directions, with their range over an element's sites: Nd +3.83 to +4.25, O −2.85 to −2.79, Se −3.32 to −0.86."]}, "run_times": {"this_property": ["Our DFT code, HSE06 single point (11 atoms, 24 k-points): 39 s on 16 vCPUs (AMD EPYC).", "Our DFT code, HSE06 DFPT permittivity and Born charges with their ground state (11 atoms, 24 k-points): 9.6 min on 16 vCPUs (AMD EPYC).", "Our DFT code, HSE06 DFPT permittivity and Born charges with their ground state (11 atoms, 96 k-points): 24 min on 32 vCPUs (Intel Xeon).", "Our DFT code, r²SCAN DFPT permittivity and Born charges with their ground state (11 atoms, 24 k-points): 98 s on 4 vCPUs (AMD EPYC).", "Our DFT code, r²SCAN DFPT permittivity and Born charges with their ground state, 2 runs (11 atoms): 1.8 min (96 k-points) and 12 min (80 k-points, 2,240-point k-mesh for the field's response in a reduced basis) on 16 vCPUs (AMD EPYC).", "Together these used 19 vCPU-hours."]}}